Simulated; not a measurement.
{"formula": "Ba2Bi2O5", "space_group": "P2_1/c", "property": "point defect", "of": {"defect": "interstitial H"}, "method": {"name": "DD-RSH-CAM supercell at one k-point, with the atoms relaxed from where r²SCAN left them after a search in PBEsol, and corrected for its size, with r²SCAN's changes of energy in a larger supercell of 108 atoms", "program": "VASP 6.6.1, with our DFT code for the band gap and the permittivities, and pydefect 0.10.1 for the correction", "known_error": "This sort of defect wasn't checked systematically, but donors' levels deeper than 0.1 eV were 0.4 eV from measured ones on average, and anion vacancies' 0.2 eV; those tests had no larger supercell and no relaxation in the hybrid."}, "notes": ["Charges from +1 to −1 were calculated, in a supercell of 54 atoms whose images lie 9.7 Å apart. There, at one mean-value k-point, away from Γ, VASP relaxed 32 defect structures with PBEsol, and then, with r²SCAN, the best at each charge that the defect held. A relaxation stops, often at its first step in the second functional, once it is predicted to gain under 4 meV more in the first or 8 meV in the second, and that gain is counted. One that runs out of steps may have up to 50 meV left. The size correction (after Kumagai and Oba) uses a static permittivity of 16 to 69 by axis.", "Only its likeliest places were calculated, so a lower one may have been missed. Only the nearest neighbours are listed, so longer bonds may be left out.", "In our tests on nine oxides of Zn, Cd or main-group metals, DD-RSH-CAM's gap was always wider than the measured one, by 0.7 eV on average. So this gap may be too wide, and levels may lie nearer one edge or both than is given.", "The remaining notes are on the crystal's structure and ground state.", "With spin–orbit coupling a gap in r²SCAN is usually too narrow, so it needn't be nearer the real one than the gap without."], "caution": "Some of these results are doubtful; see the notes after them.", "values": {"host_band_gap_eV": 3.83, "stable_charges": [1, -1], "transition_levels": [{"charges": "+1/-1", "above_valence_band_eV": 3.09, "below_conduction_band_eV": 0.73}]}, "structure": {"cell": {"a": 7.415, "b": 7.543, "c": 6.167, "beta": 100.4}, "sites": [["Ba", "4e", 0.3664, 0.0759, 0.2243], ["Bi", "4e", 0.1293, 0.6199, 0.2298], ["O", "2a", 0, 0, 0], ["O", "4e", 0.3089, 0.7313, 0.961], ["O", "4e", 0.3138, 0.0874, 0.7567]], "relaxed_in": "r²SCAN", "starting_structure": "a calculated one from the Materials Project"}, "ground_state": {"method": "r²SCAN", "program": "our DFT code", "energy_above_hull_meV_per_atom": 0, "magnetic_order": "none"}, "notes_on_the_results": {"notes": ["VASP then relaxed the perfect cell and five of the defect's structures in DD-RSH-CAM, on the same lattice. The perfect cell's atoms moved by up to 0.13 Å, which gained 0.39 eV, and the defect's structures were given the same moves beforehand. The valence-band top is the perfect cell's highest level, moved by r²SCAN's step from its k-point to the true top. The gap of 3.83 eV is DD-RSH-CAM's by our DFT code on r²SCAN's structure, plus the 0.14 eV by which relaxing widened it at the cell's k-point. These values leave out spin–orbit coupling, which narrows the ground state's gap by 0.12 eV. DD-RSH-CAM's share of exact exchange falls from 100% at short range to 21% at long range, which is the inverse of the crystal's electronic permittivity, and is half way between at 0.4 Å.", "With r²SCAN, VASP also relaxed the states that are stable or nearly so in a larger supercell, of 108 atoms whose images lie 12.9 Å apart, and corrected them likewise. That changed their energies by +0.03 eV at +1, +0.08 eV at 0 and +0.19 eV at −1. DD-RSH-CAM wasn't run in that cell, and its energies at those charges are given the same changes.", "As the Fermi level rises through the gap, the defect's charge goes from +1 to −1. (+1/−1) lies 3.09 eV above the valence-band top and 0.73 eV below the conduction-band bottom. It takes more than one electron at once (negative U), and there the charge 0 lies 0.26 eV higher.", "Counting from the valence-band top, the study from r²SCAN's energies, in HSE06's gap of 2.9 eV, has (+1/0) at 2.58 eV; (0/−1) unsettled at 2.74 eV. That puts (+1/0) 0.36 eV below HSE06's conduction-band bottom. That study's energy at a charge of 0 isn't plain r²SCAN's, whose self-interaction tends to spread a carrier. The trapped electron's energy is taken from its orbital, as calculated in the same structure without that carrier. Not all of that study's levels are settled.", "At a charge of +1, it has 1 O at 0.95 Å. At a charge of −1, it has 1 O at 0.96 Å.", "The defect's own relaxation in DD-RSH-CAM gained 0.07 eV at +1, 0.05 eV at 0 and 0.21 eV at −1. With self-interaction taken out, the study in r²SCAN traps an electron 0.36 eV from the conduction-band bottom, at a charge of 0. Methods can differ by half an eV or more on such a carrier, even on one structure.", "From H₂ gas at 1000 K and 1 bar, whatever else that would form, H⁺ costs −2.20 eV with the Fermi level at the valence-band top.", "The following capture's numbers are only for information, and aren't settled, since one of its two states isn't counted as stable. At a charge of −1 the defect can capture a hole from the valence-band top, which frees 2.83 eV. The atoms then move, by 7.0 amu^½ Å in mass-weighted distance, and give 0.95 eV to phonons, so the emission peaks at 1.89 eV. Of that relaxation, 0.14 eV is the correction for the cell's size, mostly for the ions' polarisation beyond it. The motion and its forces are only those within the cell. By the forces that set off that motion, the phonons' mean energy is 37 meV, and so the Huang–Rhys factor is 26. That makes the band 0.44 eV wide at half its height in the cold, and 0.56 eV at 300 K. The two states' parabolas cross 0.94 eV up, which is the classical barrier to capture without light. Any error in DD-RSH-CAM's gap passes into these energies. This capture is at the level (0/−1), 2.83 eV above the valence-band top and 0.99 eV below the conduction-band bottom. That isn't among the levels above, since the state at a charge of 0 misses being stable by 0.26 eV where it comes nearest. In that state, with one unpaired electron and 80% of the atoms' spin on two Bi and two O, it has 1 O at 0.96 Å.", "In r²SCAN the lowest state at a charge of −1 came from the proton's own structure, and lies 0.29 eV below the best from the other starting structures. From +1 to that state the H stays bonded to O, and one Bi–O bond lengthens from 2.14 to 2.75 Å.", "The remaining notes are on the crystal's structure and ground state.", "Learned potentials relaxed some other structures of this formula and put them higher, and DFT didn't calculate them, so one may still be lower.", "Without spin–orbit coupling, a wide gap in r²SCAN of an oxide of Bi is typically within about 10% of the measured edge of absorption."]}, "run_times": {"this_property": ["Our DFT code, r²SCAN DFPT permittivity and Born charges with their ground state (18 atoms, 48 k-points, further k-points of its own for the field's response): 27 s on 16 vCPUs (AMD EPYC).", "Our DFT code, RPA@r²SCAN dielectric matrix at one q-point with its ground state (18 atoms, 2 k-points, 1,415 empty bands, 150 eV screening cutoff): 36 s on 16 vCPUs (AMD EPYC).", "Our DFT code, DD-RSH-CAM single point (18 atoms, 36 k-points): 2.0 min on 16 vCPUs (AMD EPYC).", "Our DFT code, DD-RSH-CAM's screened stand-in single point with band energies (18 atoms, 36 k-points, bands at 6 k-points): 4.3 min on 16 vCPUs (AMD EPYC).", "Our DFT code, r²SCAN single point (18 atoms, 36 k-points): 12 s on 4 vCPUs (AMD EPYC).", "Our DFT code, HSE06 single point with band energies (18 atoms, 36 k-points, bands at 6 k-points): 2.6 min on 16 vCPUs (AMD EPYC).", "Our DFT code, r²SCAN single point with band energies (18 atoms, 60 k-points, bands at 4 k-points): 21 s on 4 vCPUs (AMD EPYC).", "Our DFT code, r²SCAN DFPT Γ-point phonons, permittivity and Born charges with their ground state (18 atoms, 48 k-points, further k-points of its own for the field's response): 74 s on 16 vCPUs (AMD EPYC).", "Our DFT code, r²SCAN DFPT Γ-point phonons with their ground state (18 atoms, 160 k-points): 1.9 min on 16 vCPUs (AMD EPYC).", "pydefect, finite-size charge corrections, 45 runs: 2 to 4 s each on 4 vCPUs, summing to 2.0 min.", "Its runs, timed or not, include those on the perfect crystal, and the semilocal search for the defect's structures."]}}